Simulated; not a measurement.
{"formula": "Rb6Au3ICl2", "space_group": "C2/m", "property": "Bader charges", "method": {"name": "r²SCAN+rVV10, with Bader's analysis of the density", "program": "our DFT code", "known_error": "In our tests on over 100 crystals, our DFT code's and VASP's mean charges of an element differed by 0.01 e in the median, and by about 0.3 e at most, in perchlorates, where our DFT code's match a calculation with all the electrons."}, "notes": ["A Bader charge is not an oxidation state: in a salt it's usually smaller, and in an alloy it also counts how the atoms share the space.", "Our own script averages the atoms' charges, and gives any maximum of the density on a bond between two like atoms of a non-metal or metalloid to those atoms.", "The values leave out spin–orbit coupling.", "The remaining notes are on the crystal's structure and ground state.", "In our tests on compounds of Rh, Ir, Pd, Pt or Au with oxygen or a halogen, the gap in r²SCAN+rVV10 was typically 30 to 50% narrower than HSE06's, which may itself be too wide."], "values": {"mean_charges_e": {"Rb": 0.81, "Au": -0.79, "I": -0.79, "Cl": -0.86}, "mean_basin_volumes_Å3": {"Rb": 29.4, "Au": 52.1, "I": 58.5, "Cl": 41.8}}, "structure": {"cell": {"a": 21.1, "b": 4.807, "c": 9.727, "beta": 104.02}, "sites": [["Rb", "4i", 0.1698, 0, 0.0746], ["Rb", "4i", 0.1734, 0, 0.5981], ["Rb", "4i", 0.4919, 0, 0.2329], ["Au", "2a", 0, 0, 0], ["Au", "4i", 0.339, 0, 0.6714], ["I", "2c", 0, 0, 0.5], ["Cl", "4i", 0.3302, 0, 0.1627]], "relaxed_in": "r²SCAN+rVV10", "starting_structure": "a calculated one from the Alexandria database"}, "ground_state": {"method": "r²SCAN+rVV10", "program": "our DFT code", "energy_above_hull_meV_per_atom": 73, "magnetic_order": "none"}, "run_times": {"this_property": ["Our DFT code, r²SCAN+rVV10 single point with Bader charges (12 atoms, 96 k-points): 26 s on 16 vCPUs (Intel Xeon)."]}}